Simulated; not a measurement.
{"material": "amorphous SiO₂/largely crystalline HfO₂ with an oxide layer of 50% La and 50% Sr", "family": "dipole layers between amorphous silica and largely crystalline hafnia", "design": {"dopant": "La", "codopant": "Sr", "share": 50}, "added_cations_1e14_per_cm2": {"La": 3.63, "Sr": 3.63}, "method": "Learned potentials made this structure. NEP89 quenched the two films, and PET-MAD relaxed them, and then, with every mass set to 25 u, melted the middle of the stack at 5000 K, held it at 3200 K for 4.5 ps, cooled it to 1400 K in 9 ps and then to 100 K, and relaxed it. r²SCAN at 500 eV (PAW, Γ point, dipole correction) then relaxed it for up to 12 steps, towards 0.12 eV/Å. Atoms tagged 0 stayed where the potentials put them, and those tagged 2 moved as one body. The undoped stacks' and crystalline oxides' values were calculated beforehand in the DFT code, with the same PAW files. A threshold shift is the vacuum step of a blank, which is the same stack with a layer of HfO₂, less this stack's.", "check_against_measurements": "This method missed its check: for six elements, differences between mean shifts were 0.32 V off, where 0.25 was allowed and predicting no change gives 0.44. That supports a large change's direction, and not its size. The other quantities are unchecked. Measured with Sr alone, in other stacks: the most negative of five caps of unknown dose (Kirsch et al., Applied Physics Letters, 2008), whose shifts were 0.25 to 0.6 V in size (Sivasubramani et al., VLSI Symposium 2007).", "limits": "There is no silicon channel, gate metal or fixed charge, and the layer was put at the interface by hand. The potentials have no explicit long-range electrostatics. PET-MAD's energies favour large dipoles more than r²SCAN's do, so it probably exaggerates differences between layers. The slab's free faces can set its gap. The melt's height is fixed by an assumed volume for each oxide, which the added thickness mostly repeats.", "note": "This is one small glass. Its step scatters from glass to glass by 0.6 to 1.2 V, depending on the layer, so only the mean of many is a prediction. A state's shares are as the DFT code divides it among the atoms, and another division would give other shares.", "zero_of_the_shifts": "The blank only adds HfO₂ to HfO₂, which should shift nothing, yet its vacuum step lies 0.26 ± 0.05 V from that of the stack with no layer, for an unknown cause. So the zero of these shifts is unsure by about that much, and those from the blank were mostly more negative than the measured ones.", "threshold_shift_of_all_cells_V": {"mean": -0.976, "standard_error": 0.083, "cells": 127, "mean_from_the_stack_with_no_layer": -0.716}, "r2SCAN": {"vacuum_step_hafnia_less_silica_eV": -0.039, "slab_gap_eV": 4.102, "highest_filled_state_shares": {"Si": 0.0, "O": 0.92, "Hf": 0.03, "Sr": 0.01, "La": 0.04}, "lowest_empty_state_shares": {"Si": 0.15, "O": 0.61, "Hf": 0.03, "Sr": 0.09, "La": 0.12}, "threshold_shift_V": -1.936, "largest_force_left_eV_per_angstrom": 0.095, "dopants": {"La": {"effective_coordination_number": 5.12, "oxygen_bond_angstrom": 2.397, "share_of_its_oxygens_on_Si": 0.39, "share_of_its_oxygens_on_Hf": 0.56}, "Sr": {"effective_coordination_number": 5.36, "oxygen_bond_angstrom": 2.551, "share_of_its_oxygens_on_Si": 0.47, "share_of_its_oxygens_on_Hf": 0.47}}, "Si_O_Si_bridges": 44, "oxygens_on_one_Si": 8, "O_O_bonds": 0}, "structure_from_the_learned_potentials": {"cell_angstrom": [10.5, 10.5, 29.0], "elements": "Si Si O O O Si O Si Si O O Si O O Si O O O O O O Si O O Si Si Si Si O O O Si O O O O Si O Si O O O O O Si O O O Si O O Si O Si O O Si O O O Si O Si O O O O O Si O Si O O O O Hf O Hf O Hf O O Hf O Hf Hf O O Hf O O O Hf O Hf O Hf O O O Hf O Hf O Hf Hf O Hf O O O O O O O O O O O O Hf O O O O Hf Hf O O Hf O O O Hf Hf Hf O Hf O O Hf O O O O Sr O O O Sr O La O O La Sr La O O O Sr La", "tags": "011011000100011110110110101111011001110111111100100100111010000011000100212111112222122221121212211111221112212111212121221212121222212221112211111111111111111111", "positions_angstrom": [[5.265, 9.789, 6.059], [7.49, 5.805, 9.099], [1.704, 5.862, 15.142], [4.364, 3.748, 6.464], [8.517, 5.025, 10.172], [1.824, 5.711, 13.541], [2.082, 4.79, 7.114], [4.171, 7.804, 8.072], [0.012, 1.104, 6.786], [3.021, 2.261, 14.63], [4.382, 6.175, 7.791], [0.307, 8.926, 5.794], [2.952, 1.602, 7.269], [8.833, 6.6, 14.124], [9.897, 9.216, 10.897], [5.602, 6.756, 14.25], [3.138, 6.676, 13.206], [5.263, 8.869, 7.436], [9.934, 2.923, 10.839], [9.555, 2.133, 13.236], [6.665, 4.502, 8.584], [4.842, 9.917, 12.593], [1.784, 2.928, 9.001], [0.81, 10.486, 5.897], [10.112, 1.588, 11.855], [8.231, 9.89, 6.031], [2.074, 10.493, 11.176], [5.375, 7.407, 10.769], [4.19, 2.691, 12.229], [1.205, 1.184, 11.866], [0.596, 0.721, 8.284], [4.658, 5.979, 13.231], [0.476, 6.218, 12.753], [3.448, 6.298, 5.423], [4.139, 8.991, 5.133], [9.392, 0.257, 11.159], [3.368, 3.306, 13.511], [8.213, 2.643, 8.899], [2.056, 1.378, 8.602], [3.306, 10.018, 12.078], [9.358, 8.436, 9.583], [0.359, 8.372, 14.326], [6.679, 6.958, 9.892], [5.103, 6.06, 11.661], [9.308, 3.681, 9.559], [6.726, 2.997, 13.28], [1.498, 8.148, 5.003], [10.365, 4.466, 8.59], [10.008, 7.44, 13.355], [6.758, 9.815, 5.372], [2.825, 8.132, 7.214], [6.604, 2.994, 9.159], [8.307, 6.558, 7.883], [2.994, 7.885, 5.606], [4.233, 7.883, 9.693], [2.73, 0.514, 9.77], [5.779, 2.324, 12.167], [8.932, 0.849, 6.422], [1.031, 9.266, 10.9], [9.318, 9.075, 5.105], [3.603, 5.219, 6.684], [0.397, 2.699, 6.675], [4.455, 2.186, 7.07], [5.073, 0.924, 6.233], [6.392, 2.845, 10.74], [9.35, 8.285, 12.124], [5.297, 2.321, 8.469], [10.45, 8.149, 7.212], [1.056, 3.74, 7.784], [5.794, 0.684, 12.213], [9.045, 8.014, 8.042], [8.076, 9.159, 7.464], [2.065, 5.732, 23.937], [5.57, 8.313, 16.526], [9.061, 5.732, 23.934], [8.982, 8.571, 18.597], [3.935, 9.94, 18.349], [3.799, 6.016, 19.829], [3.669, 7.378, 18.144], [7.36, 0.755, 19.819], [9.054, 2.923, 23.993], [2.06, 0.482, 23.943], [0.312, 1.774, 23.571], [0.316, 0.52, 21.988], [9.062, 3.406, 18.529], [9.068, 9.611, 22.474], [9.066, 0.484, 23.945], [0.311, 3.247, 22.185], [3.813, 7.022, 23.569], [9.088, 1.931, 20.065], [7.33, 7.232, 18.243], [5.562, 8.172, 23.997], [7.272, 5.982, 19.892], [5.558, 0.482, 23.93], [2.074, 8.668, 18.589], [7.321, 0.515, 21.987], [2.064, 4.36, 22.466], [9.084, 4.611, 20.245], [2.046, 4.612, 20.331], [5.591, 1.868, 19.923], [5.508, 3.319, 18.498], [5.562, 9.882, 20.336], [9.058, 4.358, 22.468], [7.299, 5.768, 21.987], [0.344, 6.063, 19.899], [3.84, 0.745, 19.875], [0.344, 2.226, 18.2], [5.556, 4.362, 22.47], [2.065, 2.924, 23.994], [0.388, 7.408, 18.288], [2.063, 8.174, 23.995], [2.032, 1.913, 20.148], [2.061, 9.893, 20.247], [5.689, 3.16, 16.496], [7.317, 8.493, 22.185], [3.658, 2.109, 18.232], [5.558, 5.73, 23.948], [9.064, 9.89, 20.315], [3.801, 0.513, 21.982], [9.07, 7.13, 20.072], [5.564, 9.604, 22.466], [5.556, 2.922, 23.994], [0.178, 9.963, 18.306], [3.814, 8.489, 22.177], [7.293, 9.816, 18.391], [3.808, 1.773, 23.563], [2.051, 3.349, 18.74], [3.81, 3.236, 22.169], [5.51, 4.621, 20.324], [7.312, 7.022, 23.571], [0.316, 8.493, 22.175], [0.317, 5.77, 21.982], [7.306, 3.242, 22.175], [0.266, 0.801, 19.845], [0.316, 7.026, 23.565], [2.065, 9.61, 22.468], [3.817, 5.766, 21.986], [5.583, 8.582, 18.531], [3.783, 4.617, 18.345], [0.411, 4.766, 18.292], [7.308, 1.776, 23.566], [9.068, 8.172, 23.997], [5.514, 7.14, 19.996], [7.509, 2.075, 18.139], [4.823, 9.703, 14.187], [6.537, 5.646, 16.313], [9.168, 8.346, 16.558], [5.57, 8.64, 11.807], [2.084, 7.158, 20.117], [7.217, 8.739, 14.807], [8.872, 4.145, 16.43], [0.0, 10.143, 15.837], [2.064, 4.199, 13.005], [8.361, 0.285, 15.36], [3.57, 7.854, 15.533], [4.131, 0.945, 16.144], [10.246, 6.177, 16.325], [2.117, 9.21, 16.554], [4.411, 4.54, 13.933], [7.19, 4.605, 18.432], [8.745, 4.418, 12.655], [7.659, 2.325, 15.432]]}, "structure_after_r2SCAN": {"cell_angstrom": [10.5, 10.5, 29.0], "elements": "Si Si O O O Si O Si Si O O Si O O Si O O O O O O Si O O Si Si Si Si O O O Si O O O O Si O Si O O O O O Si O O O Si O O Si O Si O O Si O O O Si O Si O O O O O Si O Si O O O O Hf O Hf O Hf O O Hf O Hf Hf O O Hf O O O Hf O Hf O Hf O O O Hf O Hf O Hf Hf O Hf O O O O O O O O O O O O Hf O O O O Hf Hf O O Hf O O O Hf Hf Hf O Hf O O Hf O O O O Sr O O O Sr O La O O La Sr La O O O Sr La", "tags": "011011000100011110110110101111011001110111111100100100111010000011000100212111112222122221121212211111221112212111212121221212121222212221112211111111111111111111", "positions_angstrom": [[5.265, 9.789, 6.059], [7.495, 5.799, 9.1], [1.573, 5.63, 14.988], [4.364, 3.748, 6.464], [8.513, 5.012, 10.168], [1.719, 5.552, 13.386], [2.082, 4.79, 7.114], [4.171, 7.804, 8.072], [0.012, 1.104, 6.786], [2.94, 2.112, 14.411], [4.382, 6.175, 7.791], [0.307, 8.926, 5.794], [2.952, 1.602, 7.269], [8.733, 6.459, 13.987], [9.886, 9.184, 10.889], [5.459, 6.636, 14.162], [3.018, 6.548, 13.078], [5.263, 8.869, 7.436], [9.915, 2.882, 10.809], [9.551, 2.067, 13.204], [6.665, 4.502, 8.584], [4.812, 9.852, 12.549], [1.792, 2.927, 8.995], [0.81, 10.486, 5.897], [10.113, 1.547, 11.822], [8.231, 9.89, 6.031], [2.064, 10.444, 11.13], [5.346, 7.357, 10.747], [4.148, 2.604, 12.041], [1.208, 1.154, 11.797], [0.596, 0.721, 8.284], [4.539, 5.865, 13.121], [0.377, 6.083, 12.601], [3.448, 6.298, 5.423], [4.139, 8.991, 5.133], [9.387, 0.222, 11.131], [3.285, 3.179, 13.319], [8.226, 2.65, 8.844], [2.056, 1.378, 8.602], [3.279, 9.934, 12.028], [9.343, 8.419, 9.573], [0.32, 8.142, 14.284], [6.664, 6.948, 9.873], [5.033, 5.981, 11.566], [9.306, 3.675, 9.551], [6.625, 2.891, 13.254], [1.498, 8.148, 5.003], [10.365, 4.466, 8.59], [9.936, 7.292, 13.263], [6.758, 9.815, 5.372], [2.825, 8.132, 7.214], [6.622, 2.985, 9.138], [8.307, 6.558, 7.883], [2.994, 7.885, 5.606], [4.213, 7.882, 9.683], [2.734, 0.477, 9.733], [5.736, 2.236, 12.089], [8.932, 0.849, 6.422], [1.018, 9.222, 10.864], [9.318, 9.075, 5.105], [3.603, 5.219, 6.684], [0.397, 2.699, 6.675], [4.455, 2.186, 7.07], [5.073, 0.924, 6.233], [6.451, 2.792, 10.717], [9.326, 8.251, 12.098], [5.297, 2.321, 8.469], [10.45, 8.149, 7.212], [1.056, 3.74, 7.784], [5.757, 0.602, 12.109], [9.045, 8.014, 8.042], [8.076, 9.159, 7.464], [1.879, 5.621, 23.806], [5.402, 8.192, 16.422], [8.874, 5.621, 23.803], [8.8, 8.428, 18.471], [3.76, 9.801, 18.247], [3.612, 5.89, 19.703], [3.481, 7.236, 18.009], [7.187, 0.622, 19.688], [8.868, 2.811, 23.862], [1.873, 0.37, 23.812], [0.126, 1.662, 23.44], [0.13, 0.409, 21.857], [8.89, 3.28, 18.439], [8.881, 9.5, 22.343], [8.879, 0.372, 23.814], [0.125, 3.135, 22.054], [3.627, 6.91, 23.439], [8.911, 1.822, 19.956], [7.143, 7.095, 18.133], [5.376, 8.06, 23.866], [7.088, 5.848, 19.77], [5.372, 0.37, 23.799], [1.903, 8.551, 18.475], [7.134, 0.403, 21.856], [1.877, 4.248, 22.335], [8.895, 4.496, 20.122], [1.863, 4.505, 20.195], [5.42, 1.739, 19.781], [5.309, 3.194, 18.387], [5.393, 9.762, 20.205], [8.872, 4.246, 22.337], [7.112, 5.657, 21.856], [0.172, 5.947, 19.776], [3.658, 0.621, 19.757], [0.163, 2.084, 18.078], [5.37, 4.25, 22.339], [1.879, 2.813, 23.863], [0.229, 7.274, 18.153], [1.877, 8.063, 23.865], [1.843, 1.804, 20.041], [1.873, 9.784, 20.114], [5.504, 3.0, 16.389], [7.131, 8.381, 22.054], [3.463, 1.969, 18.119], [5.372, 5.618, 23.817], [8.888, 9.772, 20.172], [3.614, 0.401, 21.851], [8.896, 7.008, 19.942], [5.377, 9.492, 22.336], [5.369, 2.811, 23.863], [0.011, 9.819, 18.174], [3.628, 8.377, 22.046], [7.118, 9.681, 18.26], [3.622, 1.661, 23.432], [1.863, 3.21, 18.631], [3.624, 3.125, 22.038], [5.319, 4.498, 20.189], [7.126, 6.91, 23.441], [0.13, 8.381, 22.044], [0.131, 5.658, 21.852], [7.119, 3.131, 22.044], [0.084, 0.675, 19.72], [0.129, 6.914, 23.434], [1.878, 9.499, 22.337], [3.631, 5.654, 21.855], [5.408, 8.452, 18.432], [3.598, 4.48, 18.217], [0.209, 4.623, 18.18], [7.122, 1.664, 23.435], [8.882, 8.06, 23.866], [5.323, 7.013, 19.882], [7.372, 1.921, 18.0], [4.776, 9.655, 14.137], [6.408, 5.472, 16.184], [8.978, 8.157, 16.43], [5.553, 8.56, 11.807], [1.91, 7.057, 19.998], [7.084, 8.581, 14.728], [8.688, 4.044, 16.286], [-0.153, 9.958, 15.73], [1.99, 4.067, 12.792], [8.243, 0.112, 15.203], [3.432, 7.705, 15.459], [3.941, 0.814, 16.025], [10.119, 6.013, 16.2], [2.004, 9.13, 16.427], [4.306, 4.412, 13.783], [7.008, 4.455, 18.315], [8.641, 4.276, 12.673], [7.512, 2.147, 15.407]]}, "run_times": ["melt and quench of 2 cells with the learned potential PET-MAD, 64 runs (162 atoms): 2,197 to 5,242 s each on 4 vCPUs (AMD EPYC, Intel Xeon).", "r²SCAN relaxation, 128 runs (162 atoms): 117 to 1,333 s each on 16 vCPUs (AMD EPYC, Intel Xeon).", "HSE06 single point, 4 runs (162 atoms): 443 to 691 s each on 16 vCPUs (AMD EPYC)."]}